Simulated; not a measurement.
{"formula": "CsK2TlBr6", "space_group": "R3", "property": "band gap", "method": {"name": "HSE06, without phonons or spin–orbit coupling, but for the values that name the coupling", "program": "dft", "known_error": "In our tests on 150 semiconductors to which it gave 1 to 4 eV, HSE06 missed the measured gap by 0.3 eV on average, and was up to about 1 eV too narrow in ionic ones."}, "notes": ["The change that spin–orbit coupling makes to the gap is from HSE06 made self-consistent with it.", "In our tests on 16 gaps under 4 eV, HSE06 with the coupling was 0.2 eV narrower than measured on average, and it can be 1 eV narrower in an ionic crystal.", "Coordinates of k are in the reciprocal axes of the conventional cell."], "values": {"band_gap_eV": 2.92, "gap_type": "indirect", "valence_top_at": "zone-boundary point k = (0.5, 0, 0.5)", "conduction_bottom_at": "Γ", "least_direct_gap_eV": 3.02, "least_direct_gap_at": "Γ", "band_gap_with_spin_orbit_eV": 2.82, "least_direct_gap_with_spin_orbit_eV": 2.9}, "structure": {"cell": {"a": 8.107, "c": 20.812}, "sites": [["Cs", "3a", 0, 0, 0], ["K", "3a", 0, 0, 0.2009], ["K", "3a", 0, 0, 0.7248], ["Tl", "3a", 0, 0, 0.522], ["Br", "9b", 0.0597, 0.3733, 0.1144], ["Br", "9b", 0.0831, 0.7012, 0.2716]], "relaxed_in": "r²SCAN+rVV10", "starting_structure": "a calculated one from the Alexandria database"}, "ground_state": {"method": "r²SCAN+rVV10", "program": "dft", "energy_above_hull_meV_per_atom": 67, "band_gap_eV": 2.2, "band_gap_with_spin_orbit_eV": 2.13, "magnetic_order": "none"}, "run_times": {"this_property": ["HSE06 single point with band energies, 2 runs (10 atoms): 12 s (2×2×2 k-mesh, bands at 1 k-point) and 34 s (3×3×3 k-mesh, bands at 3 k-points) on 16 vCPUs (Intel Xeon).", "HSE06+SOC single point with band energies (10 atoms, 2×2×2 k-mesh, bands at 1 k-point): 82 s on 16 vCPUs (Intel Xeon).", "Together these used 34 vCPU-minutes."]}}